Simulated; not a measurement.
{"property": "adsorption energy", "adsorbate": "WCl6", "adsorbate_name": "tungsten hexachloride", "adsorbate_formula": "Cl6W", "surface": "Ru(0001), with a quarter layer of O in hcp hollows (2×2)", "series": ["Adsorption of compounds of W on Ru(0001), with a quarter layer of O in hcp hollows (2×2), changing the ligands", "Adsorption of WCl6 on the metals, nitrides and oxides that meet in selective deposition, changing the surface", "Adsorption of WCl6 on Ru(0001), changing how the surface is ended"], "definition": "The energy of the slab with one adsorbate, less those of the relaxed clean slab and the free adsorbate, so that a negative one means binding. It has no zero-point, thermal or spin–orbit term.", "method": "Plane-wave PAW DFT, with a dipole correction and Gaussian smearing of 0.2 eV, extrapolated to none. r²SCAN+rVV10 relaxed the slabs at a cutoff of 570 eV with a shifted 2×2 mesh, and their energies are single points with a shifted 3×3 mesh. rev-vdW-DF2 and vdW-DF2 each relaxed the lowest structure and its references again, with no search of its own (so a looser form may be lower in it) and with the slab scaled to its own lattice, at 510 eV (570 for vdW-DF2). The free adsorbate is in a box, at Γ with 0.01 eV of smearing. The DFT code's cutoffs are the middle of a smooth edge, and its single points have its search for lower electronic states. Its runs with the adsorbate are spin-polarised, with a free moment.", "slab": "The slab was cut from the bulk crystal, with 4 atomic layers. The lowest 2 are held at the bulk's places. Its cell has 64 Ru and 4 O, and one adsorbate on one side, which is 0.99 per nm².", "search": "The learned potential PET-MAD with D3 and another learned potential proposed poses from 240 starts and 48 further moves. DFT took a few steps in 17 trials, and went on to relax 8. The search was for the whole molecule, and didn't look for its reactions, whose products may lie much lower. Starts were put in contact, so a barrier may lie between the gas and a structure here.", "known_errors": "This sort of face wasn't checked against measurements. On others r²SCAN+rVV10 mostly bound small adsorbates too strongly, with mean errors of 23% for atoms, radicals and CO on bare metals, 31% for other molecules there and 41% on bare conducting compounds. Against the RPA on its own structures, on Cu, Ru, Mo and TiN, r²SCAN+rVV10 bound molecules more strongly by 0.42 eV on average (44%, in 38 cases), and atoms and radicals by 0.45 eV (12%, in 17). rev-vdW-DF2 did so by 21% and 13%. In 70 random cases, two searches that were at least as thorough as this one differed by over 0.05 eV in five (by up to 1.2 eV, or about 50%), and in a sixth only one of them found a minimum with the molecule whole. So a lower structure is missed in a few per cent or more. In 25 cases, 1.3 to 2 times the area moved the energy by 0.02 eV on average (1%), and 0.19 at most. On ten metallic faces two more held layers moved CO's and O's energies by 0.06 eV on average (2%), and by 0.13 at most.", "adsorption_energy_eV": {"r²SCAN+rVV10": -2.12, "rev-vdW-DF2": -1.61, "vdW-DF2": -1.31}, "lower_product_from_another_start": {"about": "So in r²SCAN+rVV10 the whole adsorbate is at best metastable. The barrier to this wasn't calculated and may be high, and other products may lie lower.", "spin": "Unlike the main structure, this one was calculated without spin, and wasn't tested for a magnetic state.", "binding": "It is split into Cl4W (bonded to the surface's O and Ru) and 2 × Cl (bonded to the surface's Ru). Within the adsorbate 2 W–Cl bonds opened. Within the slab 2 Ru–O bonds opened.", "energy_from_the_same_zero_eV": {"r²SCAN+rVV10": -6.18, "rev-vdW-DF2": -5.45, "vdW-DF2": -3.74}}, "log10_of_the_desorption_rate_per_s": {"about": "Only an estimate, which takes the binding energy for the barrier. Its prefactor of 1e16 per second is assumed, and could be off by two or three powers of ten. Each 0.1 eV of error in the energy is about another, and r²SCAN+rVV10 mostly binds too strongly, so the true rate is probably higher, and may lie outside the range. A reaction may come first.", "150 °C": {"r²SCAN+rVV10": -9, "range_over_the_functionals": [-9, 0]}, "300 °C": {"r²SCAN+rVV10": -3, "range_over_the_functionals": [-3, 4]}}, "in_r²SCAN+rVV10": {"geometry": {"about": "A bond here is a distance within 0.4 Å of the sum of two covalent radii, or 0.3 Å with H.", "binding": "1 of its Cl is bonded to 1 Ru of the surface; 1 of its Cl is bonded to 3 Ru of the surface.", "bonds_to_the_surface": {"adsorbate Cl (which had bonds to 1 W) to surface Ru": {"ang": [2.46], "bond_index_ICOBI": [0.3]}, "adsorbate Cl (which had bonds to 1 W) to surface Ru (which had 1 O among its neighbours)": {"ang": [2.56, 2.58, 2.67], "bond_index_ICOBI": [0.2, 0.2, 0.12]}}, "height_of_its_lowest_Cl_over_the_outermost_O_ang": 1.01, "its_most_changed_bonds_free_and_adsorbed_ang": {"W–Cl": [[2.291, 2.671], [2.291, 2.464], [2.291, 2.244], [2.291, 2.268]]}, "largest_move_in_the_slab_but_for_H_ang": {"O": 0.08}, "shortest_distance_to_its_periodic_images_ang": 6.29}, "parts_of_the_energy_eV": {"straining_the_slab": 0.15, "straining_the_adsorbate": 0.82, "between_its_periodic_images_without_the_slab": 0.01, "joining_the_two_in_those_shapes": -3.1}, "rVV10's_term_within_the_whole_eV": -0.71, "bader_charges_e": {"net_on_the_adsorbate's_atoms": -0.62, "at_its_closest_bonds_before_and_after": {"surface Ru": [-0.01, 0.11], "adsorbate Cl (which had bonds to 1 W)": [-0.42, -0.54], "surface Ru (which had 1 O among its neighbours)": [0.24, 0.34]}}, "dipole_of_the_free_adsorbate_debye": 0.0, "work_function_clean_and_covered_eV": [5.29, 5.71], "d_band_centre_of_the_clean_site_from_the_fermi_level_eV": {"Ru": -1.64}, "moments_muB": {"free_adsorbate": 0.0, "clean_slab": 0.0, "slab_with_the_adsorbate": 1.13, "of_which_on_the_adsorbate_by_hirshfeld": 1.12}, "other_relaxed_structures": [{"binding": "3 of its Cl are each bonded to 1 Ru of the surface.", "closest_bonds": ["adsorbate Cl (which had bonds to 1 W) to surface Ru, 2.44 Å", "adsorbate Cl (which had bonds to 1 W) to surface Ru (which had 1 O among its neighbours), 2.48 Å"], "spin": "Unlike the main structure, this one was calculated without spin, and wasn't tested for a magnetic state."}, {"binding": "2 of its Cl are each bonded to 1 Ru of the surface; 1 of its Cl is bonded to 2 Ru of the surface. Within the slab 1 Ru–O bond opened and 1 Ru–O bond formed.", "closest_bonds": ["adsorbate Cl (which had bonds to 1 W) to surface Ru (which had 1 O among its neighbours), 2.43 Å", "adsorbate Cl (which had bonds to 1 W) to surface Ru, 2.44 Å"], "spin": "Unlike the main structure, this one was calculated without spin, and wasn't tested for a magnetic state."}], "structure": {"about": "In Å, from the slab's nearest atom, with z along the outward normal.", "cell_ang": [[10.788, 0.0, 0.0], [-5.394, 9.343, 0.0], [0.0, 0.0, 28.0]], "adsorbate": ["W 1.21 0.70 4.23", "Cl -0.22 -0.10 5.77", "Cl 2.68 1.52 2.16", "Cl 2.43 -1.19 3.98", "Cl 2.72 1.53 5.72", "Cl -0.27 -0.13 2.44", "Cl 0.25 2.74 3.99"], "nearest_atoms_of_the_slab": ["Ru 0.00 0.00 0.00", "Ru 2.73 0.07 0.05", "Ru 1.44 2.32 0.04", "Ru 4.04 2.33 0.01", "O 2.73 -1.62 1.12", "O -0.03 3.16 1.12", "O -2.69 -1.56 1.16", "O 5.47 3.15 1.16", "Ru -2.69 0.09 0.02", "Ru -1.25 -2.39 0.03", "Ru -1.43 2.31 0.02", "Ru 1.29 -2.39 0.02", "Ru 5.43 0.00 -0.07", "Ru 2.71 4.70 -0.06"]}}, "as_the_other_functionals_relaxed_it": {"rev-vdW-DF2": {"lattice_longer_by_percent": 0.5, "bond_from_its_Cl_to_Ru_ang": 2.46}, "vdW-DF2": {"lattice_longer_by_percent": 3.6, "binding": "2 of its Cl are each bonded to 1 Ru of the surface.", "bond_from_its_Cl_to_Ru_ang": 2.55}}, "orbital_levels_from_the_vacuum_eV": {"about": "An empty level within 1.2 eV of the vacuum is left out.", "r²SCAN+rVV10": {"free_adsorbate": {"highest_filled": -8.13, "lowest_empty": -5.73}}}, "runs_below": "They are those on the slab with its adsorbate, and any that ran out of memory. The references' had like inputs, and are left out with their warnings. The first steps were stopped after six on purpose, which the DFT code can call a failure.", "run_times": ["relaxations with a learned potential, and not DFT (75 atoms): 26 s on one shared H100.", "search for poses with the learned potential PET-MAD-S 1.6.0 and D3 (75 atoms): 687 s on 16 vCPUs (Intel Xeon).", "r²SCAN+rVV10 first steps from several poses in the DFT code, 5 runs (75 atoms): 428 to 853 s each on 8 vCPUs (AMD EPYC).", "r²SCAN+rVV10 relaxation, 9 runs (75 atoms): 73 to 4,310 s each on 8 vCPUs (AMD EPYC, Intel Xeon).", "r²SCAN+rVV10 single point, 3 runs (75 atoms): 2,152 to 5,475 s each on 16 vCPUs (Intel Xeon).", "r²SCAN+rVV10 single point, 4 runs (75 atoms): 254 to 986 s each on 8 vCPUs (AMD EPYC).", "run in the DFT code that needed more memory: 1,055 s on 16 vCPUs (AMD EPYC).", "r²SCAN+rVV10 single point (75 atoms): 768 s on 32 vCPUs (AMD EPYC).", "rev-vdW-DF2 relaxation, 2 runs (75 atoms): 111 to 216 s each on 8 vCPUs (AMD EPYC).", "rev-vdW-DF2 single point (75 atoms): 338 s on 16 vCPUs (Intel Xeon).", "run in the DFT code that needed more memory: 269 s on 8 vCPUs (AMD EPYC).", "vdW-DF2 relaxation (75 atoms): 1,327 s on 16 vCPUs (Intel Xeon).", "vdW-DF2 single point (75 atoms): 510 s on 16 vCPUs (Intel Xeon).", "rev-vdW-DF2 single point (75 atoms): 292 s on 8 vCPUs (Intel Xeon).", "vdW-DF2 relaxation (75 atoms): 321 s on 8 vCPUs (AMD EPYC).", "vdW-DF2 single point (75 atoms): 130 s on 8 vCPUs (AMD EPYC)."]}